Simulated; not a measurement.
{"step": "cyclo[CH(SiI2)CHCHCHCH]* → cyclo[CH(SiI)CHCHCHCH]* + I*", "face": "CoSi₂(110)", "about": "Part of a network of reactions for the thermal atomic layer deposition of CoSi2 on itself. The slab was cut from the crystal at rev-vdW-DF2's lattice (a = 5.349 Å), and is 7.6 Å thick, with its lowest 60% of atoms held and Co and Si outermost. In rev-vdW-DF2 its surface energy is 16% above that of the lowest face that was tried, (111), at chemical potentials midway between those of the film's equilibria with its two neighbouring solids. In rev-vdW-DF2's tests of this slab with Cl, CO and an adatom, a finer k-mesh than the energies' moved an energy of adsorption by up to 0.03 eV (1.8%), a wider cell (where the site was the same) by 0.02 eV (1.3%), and more held layers by 0.03 eV (1.8%), where the percentages are of those energies' mean size.", "method": "Plane-wave PAW DFT in our DFT code. rev-vdW-DF2 made the structures and vibrations, from starts that learned potentials proposed, and r²SCAN+rVV10, optB88-vdW and RPBE are single points on those structures. optB88-vdW is close kin to rev-vdW-DF2, so their agreement shows little, and RPBE has no dispersion, so it binds large fragments too weakly. A star marks what is adsorbed. Each fragment is alone in its cell on a clean face, where a film that grows is crowded and rough. Energies are electronic, with no zero-point energy unless they say so. The slab is Co30Si60, with its lowest 54 atoms held, in a cell of 1.21 nm² by 25 Å, with a dipole correction. Its k-mesh is 2×2 shifted for structures and 3×3 shifted for energies, which are extrapolated from a Gaussian smearing of 0.2 eV. Each energy had a search for lower electronic states. rev-vdW-DF2's also tested for a magnet, and the other methods have spin only where it found one. Wavenumbers are with the slab held still, so by the reduced mass the stretch of a bond to one of its atoms is too low, by up to about half where that atom is much the lighter. Reactants and products are each at their lowest found, and apart, from runs that aren't among those timed here. Atoms count as bonded within 1.22 times the sum of their covalent radii plus 0.1 Å, and hollows of different stacking aren't told apart.", "search": "The learned potential PET-MAD began 18 scans and 40 guesses with the bonds half made, and refined the lowest, which it also tried at 24 other places. Another learned potential climbed from 32 copies of the lowest tops. DFT tried 4 of the lowest paths, and a lower one may exist. Moves between sites and conformers are taken to be faster than the step. One calculator jumped between all these structures, which is the likely cause of any warning on its trajectory's energy.", "known_errors": ["Against 15 barriers of small molecules on Ru, Rh, Ir and NiAl, derived from measurements (three are those of functionals that match molecular beams, one of them RPBE), the mean absolute error was 0.41 eV (46% of the mean size) in rev-vdW-DF2, 0.50 (55%) in r²SCAN+rVV10, 0.35 (39%) in optB88-vdW and 0.16 (18%) in RPBE. On average rev-vdW-DF2 put the 7 from the gas 0.56 eV (77%) too low, the 5 splittings on the surface 0.29 eV (31%) too low and the 3 recombinations 0.28 eV (22%) too high. In rev-vdW-DF2, 29 differences between them of over 0.2 eV (0.87 on average) were 58% off, and 86% had the right sign. So rev-vdW-DF2 missed our pass mark (0.2 eV and 25%, with differences under 50% off and 85% right in sign). RPBE met it. Trends between faces are barely tested. No measured case had a halogen, a precursor or a large ligand, or was on Mo or a silicide.", "A random 162 steps were searched again on PET-MAD alone, about three times as hard and from another seed. In rev-vdW-DF2 its top was over 0.1 eV lower (about 14% of a typical barrier) in 24, and that much higher in 11. Only 10 of the lower ones were converged saddles that lead to the products, and those were at most 0.5 eV lower.", "As a test of the program alone, VASP made r²SCAN+rVV10 single points on the same structures for 1099 steps of smaller fragments without spin. Its barriers differed from our DFT code's by a mean 0.004 eV (0.6% of their mean size), and by at most 0.03."], "outcome": "On the lowest proposed path DFT found no saddle, and its start relaxed straight to the products. The top is no stationary point: DFT relaxed it with its reacting coordinates held where PET-MAD's path was highest, and with springs on any other bond within the adsorbate that was about to part.", "top_above_the_reactants_eV": {"rev-vdW-DF2": -0.01, "r²SCAN+rVV10": 0.01, "optB88-vdW": -0.09, "RPBE": -0.24, "range": "0.25 eV, of values near zero (0.10 eV without RPBE)"}, "reaction_energy_eV": {"rev-vdW-DF2": -0.12, "r²SCAN+rVV10": -0.27, "optB88-vdW": -0.02, "RPBE": -0.25, "range": "0.25 eV, 152% of their mean size (0.25 eV without RPBE)", "signs": "too near zero to tell"}, "rates": {"about": "By transition-state theory, at kT/h over the highest in free energy of the top and the two sides, with no tunnelling, diffusion or count of equivalent paths. Where two fragments meet, a constant is per site, and is to be multiplied by both coverages. The adsorbate's atoms vibrate harmonically on a rigid slab, with imaginary modes and those under 50 cm⁻¹ raised to that, which understates the entropy of what is loosely bound.", "°C": [200, 300, 400], "forward": "In every method its free energy only falls, so it's at the theory's ceiling of kT/h, about 1e13 per s.", "backward": {"rev-vdW-DF2_zero_point_change_to_the_top_eV": -0.01, "rev-vdW-DF2_prefactor_over_the_top_at_300_°C_per_s": "6.4e+12", "log10_rate_constant_per_s": {"rev-vdW-DF2": [11.2, 11.5, 11.7], "r²SCAN+rVV10": [9.6, 10.2, 10.6], "optB88-vdW": [12.2, 12.3, 12.4], "RPBE": [9.8, 10.4, 10.7], "range": [2.6, 2.1, 1.8], "range_without_RPBE": [2.6, 2.1, 1.8]}}}, "in_rev-vdW-DF2": {"apart": {"cyclo[CH(SiI2)CHCHCHCH]*": "I to 1 Co and 1 Si; Si to 1 Co and 1 Si; C to 1 Si (×4)", "I*": "I to 1 Co and 1 Si", "cyclo[CH(SiI)CHCHCHCH]*": "Si to 1 Co and 2 Si; C to 1 Si (×2); C to 1 Co (×2)"}, "along_the_path": {"top": {"eV_against_the_top_on_the_structures_mesh": 0.0, "parting_I1–Si2_Å": 3.21, "bonded": "I to 1 Co and 1 Si; Si to 1 Co; C to 1 Si (×2)"}, "after": {"eV_against_the_top_on_the_structures_mesh": -0.15, "parting_I1–Si2_Å": 4.38, "bonded": "I to 1 Co and 1 Si; Si to 1 Co and 1 Si; C to 1 Si (×2)"}}, "at_the_top": {"bonds_to_the_slab_Å": {"I1–Co(s)": [2.66], "I1–Si(s)": [2.79], "Si2–Co(s)": [2.14], "C10–Si(s)": [1.94], "C12–Si(s)": [1.98]}, "own_bonds_Å": {"Si2–I3": 2.48, "Si2–C4": 1.91, "C4–C6": 1.5, "C6–C8": 1.34, "C8–C10": 1.5, "C4–C12": 1.55, "C10–C12": 1.54}, "bader_charge_e": -1.1, "bader_charges_e": {"I1": -0.31, "Si2": 1.39, "I3": -0.49, "C4": -0.62, "C6": -0.06, "C8": -0.05, "C10": -0.57, "C12": -0.56}, "work_function_eV": {"clean": 5.09, "with_it": 4.66}, "d_band_centre_of_the_bonded_atoms_when_clean_eV": -1.17, "largest_move_of_a_slab_atom_Å": 0.33, "wavenumbers_cm-1": "20 39 44 54 86 92 108 112 163 206 239 323 362 430 456 601 670 733 743 785 883 896 921 982 996 1001 1040 1075 1100 1138 1201 1209 1312 1561 2868 2926 3000 3069 3098", "structure_Å": "I1 0.00 0.00 2.27; Si2 2.31 -2.23 2.10; I3 1.43 -3.71 3.88; C4 3.39 -0.87 2.91; H5 2.92 -0.53 3.84; C6 4.77 -1.44 3.13; H7 4.95 -2.33 3.74; C8 5.72 -0.70 2.53; H9 6.79 -0.90 2.60; C10 5.15 0.49 1.82; H11 5.45 1.42 2.34; C12 3.63 0.26 1.87; H13 3.07 1.17 2.12; Co(s) 0.95 1.07 0.02; Si(s) 0.68 -1.19 -0.16; Co(s) 2.44 -2.53 -0.01; Si(s) 5.74 0.75 -0.01; Si(s) 3.03 -0.25 0.05"}}, "notes": ["Another path has a saddle in rev-vdW-DF2, at +0.33 eV from this top.", "In optB88-vdW, RPBE the top lies below the reactants or the products, so the barrier is only the rise to the higher of those."], "run_times": ["a search for a fragment's poses with the learned potential PET-MAD (103 atoms): 1,246 s on 16 vCPUs (Intel Xeon).", "a search for a step's saddles with the learned potential PET-MAD (103 atoms): 1,656 s on 16 vCPUs (Intel Xeon).", "rev-vdW-DF2 search for a saddle and its ends in our DFT code, with the learned potential PET-MAD choosing the steps, 2 runs (103 atoms): 789 to 3,269 s each on 16 vCPUs (Intel Xeon).", "rev-vdW-DF2 relaxation of a slab in our DFT code (90 atoms): 25 s on 16 vCPUs (AMD EPYC).", "rev-vdW-DF2 single point on a slab in our DFT code, with a search for lower electronic states, 3 runs (90 to 103 atoms): 59 to 1,024 s each on 16 vCPUs (AMD EPYC, Intel Xeon).", "r²SCAN+rVV10 single point on a slab in our DFT code, with a search for lower electronic states, 2 runs (90 to 103 atoms): 132 to 210 s each on 16 vCPUs (AMD EPYC, Intel Xeon).", "optB88-vdW single point on a slab in our DFT code, with a search for lower electronic states, 2 runs (90 to 103 atoms): 154 to 155 s each on 16 vCPUs (Intel Xeon).", "RPBE single point on a slab in our DFT code, with a search for lower electronic states, 2 runs (90 to 103 atoms): 38 to 42 s each on 16 vCPUs (AMD EPYC).", "searches for saddles and their ends with a learned potential, and not DFT (103 atoms): 28 s on one shared H100.", "rev-vdW-DF2 force constants of an adsorbate by finite differences in our DFT code, 3 runs (103 atoms): 433 to 463 s each on 16 vCPUs (AMD EPYC)."]}